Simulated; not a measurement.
{"formula": "C15H13AgN8O3", "space_group": "P-1", "property": "point defect", "of": {"defect": "H vacancy", "site_is_one_of": [["H", "2i", 0.0552, 0.149, 0.6313], ["H", "2i", 0.0906, 0.1172, 0.857], ["H", "2i", 0.1182, 0.8686, 0.7124], ["H", "2i", 0.1869, 0.2611, 0.5433], ["H", "2i", 0.2232, 0.1289, 0.076], ["H", "2i", 0.2527, 0.9462, 0.2669], ["H", "2i", 0.2616, 0.5856, 0.9367], ["H", "2i", 0.3238, 0.7895, 0.2742], ["H", "2i", 0.322, 1.009, 0.6002], ["H", "2i", 0.3664, 0.5663, 0.521], ["H", "2i", 0.4156, 0.9619, 0.2033], ["H", "2i", 0.4473, 0.8614, 0.5121], ["H", "2i", 0.4629, 0.7301, 0.8231]]}, "method": {"name": "r²SCAN+rVV10 supercell at one k-point, searched from several starting structures in PBEsol, corrected for its size, and set against HSE06's band edges", "program": "VASP 6.6.1, with our DFT code for the band edges and the permittivity, and pydefect 0.10.1 for the correction"}, "notes": ["Charges from +3 to −1 were calculated, in a supercell of 80 atoms whose images lie 9.0 Å apart. There, at one mean-value k-point, away from Γ, VASP relaxed ten defect structures with PBEsol, and then, with r²SCAN+rVV10, the best at each charge that the defect held. A relaxation stops, often at its first step in the second functional, once it is predicted to gain under 4 meV more in the first or 8 meV in the second, and that gain is counted. One that runs out of steps may have up to 50 meV left. The size correction (after Kumagai and Oba) uses a static permittivity of 3.5 to 4.2 by axis. Of the 13 sites that H has, only three were calculated.", "The remaining notes are on the crystal's structure and ground state.", "r²SCAN+rVV10 puts Cu's and Ag's filled d levels too high, so such a compound's gap is typically 0.6 to 1.1 eV too narrow, and can close."], "caution": "Some of these results are doubtful; see the notes after them.", "values": {"stable_charges": null, "transition_levels": null, "formation_energy_with_fermi_level_at_valence_band_top_eV": null, "formation_energy_with_fermi_level_in_mid_gap_eV": null}, "structure": {"cell": {"a": 8.977, "b": 9.051, "c": 11.795, "alpha": 90.5, "beta": 107.34, "gamma": 114.48}, "sites": [["Ag", "2i", 0.1291, 0.4117, 0.1634], ["C", "2i", 0.1221, 0.6365, 0.6725], ["C", "2i", 0.1653, 0.7915, 0.1061], ["C", "2i", 0.1624, 0.2631, 0.6283], ["C", "2i", 0.1686, 0.8036, 0.6683], ["C", "2i", 0.1909, 0.5529, 0.6187], ["C", "2i", 0.2293, 0.1821, 0.9015], ["C", "2i", 0.284, 0.8803, 0.6083], ["C", "2i", 0.2975, 0.8779, 0.2193], ["C", "2i", 0.3052, 0.1875, 0.023], ["C", "2i", 0.3103, 0.6302, 0.5598], ["C", "2i", 0.3433, 0.2645, 0.8403], ["C", "2i", 0.3538, 0.7951, 0.5557], ["C", "2i", 0.401, 0.6493, 0.9801], ["C", "2i", 0.4766, 0.6526, 0.1028], ["C", "2i", 0.4864, 0.2698, 0.0811], ["O", "2i", 0.127, 0.1424, 0.2283], ["O", "2i", 0.2038, 0.0745, 0.4054], ["O", "2i", 0.2588, 0.3289, 0.3865], ["N", "2i", 0.0159, 0.5273, 0.7266], ["N", "2i", 0.0156, 0.3855, 0.7098], ["N", "2i", 0.0606, 0.7244, 0.0146], ["N", "2i", 0.1177, 0.3966, 0.6434], ["N", "2i", 0.1981, 0.1828, 0.3409], ["N", "2i", 0.3205, 0.2894, 0.7235], ["N", "2i", 0.4045, 0.582, 0.1878], ["N", "2i", 0.4741, 0.3842, 0.7094], ["H", "2i", 0.0552, 0.149, 0.6313], ["H", "2i", 0.0906, 0.1172, 0.857], ["H", "2i", 0.1182, 0.8686, 0.7124], ["H", "2i", 0.1869, 0.2611, 0.5433], ["H", "2i", 0.2232, 0.1289, 0.076], ["H", "2i", 0.2527, 0.9462, 0.2669], ["H", "2i", 0.2616, 0.5856, 0.9367], ["H", "2i", 0.3238, 0.7895, 0.2742], ["H", "2i", 0.322, 1.009, 0.6002], ["H", "2i", 0.3664, 0.5663, 0.521], ["H", "2i", 0.4156, 0.9619, 0.2033], ["H", "2i", 0.4473, 0.8614, 0.5121], ["H", "2i", 0.4629, 0.7301, 0.8231]], "relaxed_in": "r²SCAN+rVV10", "starting_structure": "a measured one from the Crystallography Open Database"}, "ground_state": {"method": "r²SCAN+rVV10", "program": "our DFT code", "energy_above_hull_meV_per_atom": 380, "magnetic_order": "none"}, "notes_on_the_results": {"notes": ["The band edges are HSE06's, by our DFT code, 4.0 eV apart. Aligned by the mean electrostatic potential, HSE06's valence-band top lies 0.85 eV below r²SCAN+rVV10's, and its conduction-band bottom 0.45 eV above r²SCAN+rVV10's, whose gap is 2.66 eV with the supercell's settings. Unless it is said below, a deep level stays put while those edges move, so its depth changes by that edge's shift.", "The defect's levels aren't settled, since at a charge of +3 and +2 the whole cell rearranged. Started from the same rearrangement, the perfect supercell gains nothing that matters in PBEsol, so the rearrangement is the defect's own, and reaches too far for this cell.", "The study goes on without counting those runs of the defect, so none of the numbers below is settled. That leaves no calculated state at a charge of +3 and +2, though one there may be stable. It may lie far lower, so any formation energy below may be far too high, and any charge beyond those that were calculated is a guess. As the Fermi level rises through the gap, the defect's charge goes from 0 to −1. (0/−1) lies 3.29 eV above the valence-band top and 0.67 eV below the conduction-band bottom.", "At a charge of 0, with one unpaired electron and 70% of the atoms' spin on one C, its nearest C (at first 1.08 Å away) moves about 0.05 Å outwards. At a charge of −1, its nearest C (at first 1.08 Å away) moves about 0.1 Å inwards.", "Formation energy, not settled: 2.16 eV with the Fermi level in mid-gap (2.16 eV at the valence-band top and 1.49 eV at the conduction-band bottom), with a chemical potential, counted from the element at 0 K, of −0.58 eV for H, in equilibrium with elemental C and solid C₃H₆N₆. By these energies the crystal can't form from H₂, N₂ and O₂ at 1000 K and 1 bar (−0.71 eV for H, −1.03 eV for N and −1.10 eV for O), so, of the growths that its competing phases allow, the one that needs the least of those gases is taken, whether or not it is the best. These energies put the crystal 379 meV per atom above its competing phases of other formulas, so it is taken as level with them, which narrows the chemical potentials' range or fixes them.", "At a charge of −1 the defect can capture a hole from the valence-band top, which frees 3.29 eV. Its luminescence isn't settled, since its levels aren't, so these numbers are only for information. The atoms then move, by 2.5 amu^½ Å in mass-weighted distance, and give 0.66 eV to phonons, so the emission peaks at 2.63 eV. Of that relaxation, 0.19 eV is the correction for the cell's size, mostly for the ions' polarisation beyond it. The motion and its forces are only those within the cell. By the forces that set off that motion, the phonons' mean energy is 106 meV, and so the Huang–Rhys factor is 6.2. That makes the band 0.62 eV wide at half its height in the cold, and 0.63 eV at 300 K. The two states' parabolas cross 2.6 eV up, which is the classical barrier to capture without light. Any error in HSE06's gap passes into these energies.", "At a charge of +3 and +2 at least one starting structure didn't settle, or rearranged the whole cell, and is left out. It didn't settle on every site, so a lower one may have been missed."], "on_the_method": {"known_error": "This sort of defect wasn't checked systematically, but donors' levels deeper than 0.1 eV were 0.4 eV from measured ones on average, and anion vacancies' 0.6 eV; formation energies were 0.5 eV off for Schottky and Frenkel pairs, nearly all in halides, and a like calculation of neutral oxygen vacancies was 0.8 eV off."}}, "run_times": {"this_property": ["Our DFT code, r²SCAN single point, 2 runs (80 atoms): 16 s (18 k-points) and 38 s (60 k-points) on 16 vCPUs (AMD EPYC).", "Our DFT code, r²SCAN single point with band energies, 4 runs (80 atoms): from 22 s (36 k-points, bands at 4 k-points) to 52 s (18 k-points, bands at 70 k-points) on 16 vCPUs (AMD EPYC), summing to 2.2 min.", "Our DFT code, HSE06 single point with band energies (80 atoms, 12 k-points, bands at 2 k-points): 6.3 min on 32 vCPUs (AMD EPYC).", "Our DFT code, r²SCAN DFPT Γ-point phonons, permittivity and Born charges with their ground state (80 atoms, 18 k-points, further k-points of its own for the field's response): 7.3 min on 16 vCPUs (AMD EPYC).", "pydefect, finite-size charge corrections, 9 runs: 2 to 3 s each on 4 vCPUs, summing to 23 s.", "Its runs, timed or not, include those on the perfect crystal, and any on an element, but not those behind its hull of competing phases."]}}